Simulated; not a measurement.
{"formula": "C14H15NO4", "space_group": "C2/c", "property": "relaxed structure and formation energy", "method": {"name": "r²SCAN+rVV10", "program": "dft", "known_error": "On molecular and organic crystals with hydrogen in our tests, none with a Hubbard U, it put 14 formation energies 0.1 eV per atom below their measured enthalpies, and made volumes 5% too small, on average. Its competing phases and elements may have used any of our builds. Put on one zero, their energies agreed within 0.13 meV per atom in nine of ten, but about one magnetic run in fifty ended in another state."}, "notes": ["The hull is built from a list of measured and predicted phases of these elements, in the same method. Most of those were relaxed by a learned potential and then loosely by DFT, which in a few left the potential's cell as it was.", "The formation energy leaves out zero-point energy, which matters with so much hydrogen, and in our tests those of compounds rich in N–H bonds lay 0.06 to 0.19 eV per atom below their measured enthalpies.", "The cohesive energy is relative to free atoms, and not to free molecules.", "An organic compound can lie far above the hull and still keep, since its bonds change only over high barriers.", "The groups are judged by their atoms' distances, and leave out bonds to metals.", "A label such as C1 counts that element's sites, in the structure's order.", "The formation energy is relative to graphite, H₂ molecules, O₂ molecules and N₂ molecules.", "Our list of phases has no other structure of this formula, so none was compared.", "In a crystal of molecules, the gap in r²SCAN+rVV10 was typically 35 to 45% narrower than by G₀W₀ in our tests."], "structure": {"cell": {"a": 28.912, "b": 3.709, "c": 11.313, "beta": 94.11}, "sites": [["C", "8f", 0.0689, 0.1186, 0.4877], ["C", "8f", 0.1159, 0.1931, 0.5444], ["C", "8f", 0.1279, 0.1105, 0.6629], ["C", "8f", 0.1488, 0.3463, 0.4749], ["C", "8f", 0.1728, 0.1758, 0.7103], ["C", "8f", 0.1933, 0.4141, 0.5229], ["C", "8f", 0.2055, 0.3269, 0.6407], ["H", "4a", 0, 0, 0], ["H", "8f", 0.0176, 0.2513, 0.6938], ["H", "8f", 0.0232, 0.4289, 0.3002], ["H", "8f", 0.1026, -0.0084, 0.7175], ["H", "8f", 0.1385, 0.4118, 0.3835], ["H", "8f", 0.1822, 0.1058, 0.802], ["H", "8f", 0.2187, 0.4651, 0.9689], ["H", "8f", 0.2405, 0.377, 0.6784], ["O", "8f", 0.0371, 0.0222, 0.5566], ["O", "8f", 0.0615, 0.1476, 0.3787], ["N", "4e", 0, 0.5901, 0.25]], "relaxed_in": "r²SCAN+rVV10", "before_relaxation": {"source": "a measured one from the Crystallography Open Database", "space_group": "C2/c", "cell": {"a": 29.234, "b": 3.854, "c": 11.408, "beta": 94.45}, "sites": [["C", "8f", 0.0686, 0.1292, 0.4873], ["C", "8f", 0.1156, 0.197, 0.5435], ["C", "8f", 0.1277, 0.1121, 0.6606], ["C", "8f", 0.1481, 0.3491, 0.4762], ["C", "8f", 0.1721, 0.1723, 0.7077], ["C", "8f", 0.1917, 0.41, 0.5244], ["C", "8f", 0.2039, 0.3212, 0.6406], ["H", "4a", 0, 0, 0], ["H", "8f", 0.0162, 0.266, 0.7], ["H", "8f", 0.0203, 0.461, 0.287], ["H", "8f", 0.1052, 0.012, 0.702], ["H", "8f", 0.138, 0.403, 0.4], ["H", "8f", 0.18, 0.102, 0.789], ["H", "8f", 0.2151, 0.474, 0.981], ["H", "8f", 0.2354, 0.363, 0.676], ["O", "8f", 0.0375, 0.0361, 0.5562], ["O", "8f", 0.0607, 0.1576, 0.3798], ["N", "4e", 0, 0.5919, 0.25]]}}, "values": {"formation_energy_eV_per_atom": -0.328, "energy_above_hull_meV_per_atom": 131, "cohesive_energy_eV_per_atom": 5.01, "band_gap_eV": 3.61, "gap_is_direct": false, "least_direct_gap_eV": 3.92, "density_g_per_cm3": 1.43, "volume_Å3_per_atom": 8.9, "magnetic_order": "none", "covalent_groups_of_non_metals_per_formula_unit": {"C7H6O2": 1, "C7H5O2": 1, "NH4": 1}, "dimensions_of_bonding": 0, "is_polar": false, "nearest_neighbours_Å": {"H–N": 1.03, "C–H": 1.08, "H–O": 1.21, "C–O": 1.24, "C–C": 1.39}, "neighbours": {"C1": "2 O at 1.24 and 1.30 Å (123° apart) and 1 C at 1.49 Å", "C2": "3 C (1 at 1.39, 1 at 1.40 and 1 at 1.49 Å)", "C3, C4, C5, C6 and C7": "1 H at 1.08 to 1.09 Å and 2 C at 1.39 to 1.40 Å (C–C–C 119 to 120°)", "H1": "2 O at 1.21 Å (180° apart)", "H2": "1 N at 1.03 Å, facing 1 O at 1.89 Å (N–H···O 163°)", "H3": "1 N at 1.04 Å, facing 1 O at 1.72 Å (N–H···O 178°)", "H4, H5, H6, H7 and H8": "1 C at 1.08 to 1.09 Å", "O1": "1 H at 1.21 Å and 1 C at 1.30 Å", "O2": "1 C at 1.24 Å", "N": "4 H (2 at 1.03 and 2 at 1.04 Å)"}, "lowest_mixture_of_other_formulas": [{"formula": "C", "share_of_atoms": 0.382}, {"formula": "H2O", "space_group": "R-3", "share_of_atoms": 0.265, "formation_energy_eV_per_atom": -1.067, "structure_is_from": "the Materials Project"}, {"formula": "NH3·H2O", "space_group": "Pbca", "share_of_atoms": 0.206, "formation_energy_eV_per_atom": -0.675}, {"formula": "CH4", "space_group": "I-43m", "share_of_atoms": 0.147, "formation_energy_eV_per_atom": -0.258, "structure_is_from": "the Materials Project"}], "energy_above_that_mixture_meV_per_atom": 131}, "measured": ["Measured at 173 K: a = 29.234 Å, b = 3.854 Å, c = 11.408 Å and β = 94.45° (Perumalla and Sun, CrystEngComm, 2013; COD 7209999). The relaxed volume is 5.6% smaller. In the measured cell, the relaxed fractional coordinates put every atom but H within 0.06 Å of its measured place, and every H within 0.22 Å. A measured place of H is often rough, above all where it was found with X-rays, which hardly see H and put it too near the atom that it is bonded to."], "notes_on_the_results": {"notes": ["DFT reaches this structure both by itself and after a learned potential has taken the relaxation's first steps. No distortion of lower symmetry was looked for, except any that an order of spins or orbitals brings, so the crystal may be unstable against one.", "Its volume ends 6% smaller than in the measured structure from which it began. The calculation leaves out thermal and zero-point expansion.", "The strongest bonds, judged by their lengths, form separate C₁₄H₁₁O₄ and NH₄ groups, and the shortest contact between those is H–O at 1.72 Å. Between atoms other than H it is O–N at 2.76 Å.", "No moments survive from a start with parallel spins.", "The band gap is indirect, from the zone-boundary point k = (1, 0, 0) to the zone-boundary point k = (0.5, 0.5, 0). The least direct gap lies at Γ. Here k is in the reciprocal axes of the conventional cell."]}, "run_times": {"relaxation_and_ground_state": ["The learned potential PET-MAD, first guess at the structure, which DFT may not use (68 atoms): 38 s on 4 vCPUs (AMD EPYC).", "r²SCAN+rVV10 single point, 2 runs (68 atoms, 20 k-points, spin-polarised): 16 to 25 s each on 16 vCPUs (Intel Xeon).", "r²SCAN+rVV10 relaxation, 3 runs (68 atoms): from 18 s (10 k-points, 10 steps) to 38 s (20 k-points, 10 steps) on 16 vCPUs (Intel Xeon), summing to 91 s.", "r²SCAN+rVV10 single point with band energies, 2 runs (68 atoms, 24 k-points): 6 s (bands at 18 k-points) and 10 s (bands at 63 k-points) on 16 vCPUs (AMD EPYC).", "Together these used 42 vCPU-minutes."]}}